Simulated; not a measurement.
{"formula": "Ba3ZnGe3", "space_group": "C2/m", "property": "orbital make-up of the electronic states", "method": {"name": "r²SCAN, with Löwdin's projections of the states", "program": "our DFT code", "known_error": "In our tests on 61 crystals, our DFT code and VASP agreed within 0.05 eV on a centre and 1 point on a share nine times in ten, but another choice of orbitals often changes a share by 10 to 60% of itself, and typically moves a centre by 0.1 eV, or by 0.3 for an early metal's d and 0.7 for a metal's p."}, "notes": ["Our DFT code projects the states on free atoms' orbitals, made orthogonal by Löwdin's method, and our own script averages over energy, so counts and shares are approximate.", "A shell's centre is the mean energy of the middle 80% of its filled states, over all its element's atoms, and its marks are the means around their 10% and 90% points. Its count includes its share of the bonds, so a formally empty shell has one too.", "In our tests against measurement (in arXiv:1505.05245 and arXiv:2007.11150), r²SCAN put the d states of Zn and Cd 1.6 to 3.2 eV too high.", "Energies are from the Fermi level, and states are counted down to −17 eV. A shell may have gaps between its marks, so its centre is a mean and needn't be a level. Weight in a distant band can pull a mark far out, and the centre too.", "Densities of states are of both spins, and are converged to about 5%, except beside narrow peaks and in dips. Those at the Fermi level are averaged over about 0.1 eV, so beside a steep edge they take in its tail.", "The rest of the states lies in shells that aren't named, such as most elements' outer s, or in no orbital, as between the atoms. Most metals' empty p shells aren't projected on, so their neighbours' counts and shares take in part of that weight.", "The empty d shell of Ba is projected on for the shares, and not for the counts.", "The d shell of Ba is wide enough to take in part of the neighbours' states, so its weight at the Fermi level can be too high.", "These states are calculated without spin–orbit coupling, which would split Ba 5p."], "caution": "The crystal's structure or ground state is in some doubt; see the notes after the results.", "values": {"filled_shells": {"Ba 5p": {"electrons_per_atom": 6.0, "centre_eV": -14.17, "lower_mark_eV": -14.5, "upper_mark_eV": -13.6}, "Zn 3d": {"electrons_per_atom": 10.0, "centre_eV": -7.62, "lower_mark_eV": -7.9, "upper_mark_eV": -7.4}, "Ge 4s": {"electrons_per_atom": 1.7, "centre_eV": -8.22, "lower_mark_eV": -9.8, "upper_mark_eV": -5.2}, "Ge 4p": {"electrons_per_atom": 3.7, "centre_eV": -2.09, "lower_mark_eV": -6.2, "upper_mark_eV": -0.9}}, "states_at_the_fermi_level_per_eV_per_atom": 0.13, "mean_states_per_eV_per_atom_in_ranges_from_the_fermi_level": {"−1.5 to 0 eV": 0.48, "−0.3 to 0 eV": 0.11, "0 to 0.3 eV": 0.31, "0 to 1.5 eV": 0.66}, "shares_at_the_fermi_level_percent": {"Ba 5d": 49, "Ge 4p": 29, "Ge 4s": 5, "the rest": 16}, "states_at_the_fermi_level_per_eV_per_atom_of_its_element": {"Ba 5d": 0.15, "Zn 3d": 0.002, "Ge 4s": 0.016, "Ge 4p": 0.088}}, "structure": {"cell": {"a": 11.542, "b": 5.043, "c": 15.554, "beta": 112.95}, "sites": [["Ba", "4i", 0.0387, 0, 0.3824], ["Ba", "4i", 0.0976, 0, 0.9236], ["Ba", "4i", 0.254, 0, 0.2298], ["Zn", "4i", 0.2618, 0, 0.6023], ["Ge", "4i", 0.3699, 0, 0.468], ["Ge", "4i", 0.3944, 0, 0.923], ["Ge", "4i", 0.4443, 0, 0.7704]], "relaxed_in": "r²SCAN", "starting_structure": "a guess, made by putting other elements into a known structure and scaling its cell"}, "ground_state": {"method": "r²SCAN", "program": "our DFT code", "energy_above_hull_meV_per_atom": 58, "magnetic_order": "none"}, "notes_on_the_results": {"notes": ["Within 1.5 eV of the Fermi level the density of states, per eV and atom and averaged over about 0.1 eV, is highest (0.99) at −0.90 eV. It stays above half of that from −2.63 to −0.73 eV, which reaches beyond those 1.5 eV. Within 1.5 eV of the Fermi level it is lowest (0.099) at −0.35 eV.", "The remaining notes are on the crystal's structure and ground state.", "The ground state's bands, in r²SCAN, touch or overlap only slightly, and that functional can close a real gap."]}, "run_times": {"this_property": ["Our DFT code, r²SCAN single point with density of states, 2 runs (14 atoms, 8×8×8 k-mesh, 15×15×15 k-mesh for the density of states): 3.8 to 4.8 min each on 16 vCPUs (AMD EPYC).", "Of these, the runs added for the analysis of the shells (methods run: r²SCAN) used 61 vCPU-minutes.", "Of these, the runs added for the analysis of the Fermi level (methods run: r²SCAN) used 78 vCPU-minutes.", "A calculation may also rest on runs that weren't added for it."]}}